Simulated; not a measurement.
{"formula": "ZnGa2Te4", "space_group": "I-42m", "property": "refractive index and optical absorption", "method": {"name": "r²SCAN+rVV10 by independent particles, moved to HSE06's gap, without excitons, local fields, phonons or spin–orbit coupling", "program": "dft", "known_error": "In our tests on 54 crystals with direct gaps over 1.2 eV, it missed the refractive index measured below the gap by 3% on average, while Abbe numbers were about a quarter too high, and absorption near the edge was often only half the measured."}, "notes": ["If p, d or f levels of Te form a band edge, spin–orbit coupling mixes them, which can shrink the spread between polarisations.", "The onsets share the error of HSE06's gap. In our tests on 150 semiconductors to which it gave 1 to 4 eV, HSE06 missed the measured gap by 0.3 eV on average, and was up to about 1 eV too narrow in ionic ones.", "The remaining notes are on the crystal's structure and ground state.", "Without spin–orbit coupling, a narrow gap in r²SCAN+rVV10 of a compound of Sb, Te, Hg or Tl can be too wide as well as too narrow.", "With spin–orbit coupling a gap in r²SCAN+rVV10 is usually too narrow, so it needn't be nearer the real one than the gap without."], "caution": "Some of these results are doubtful; see the notes after them.", "structure": {"cell": {"a": 5.905, "c": 12.02}, "sites": [["Zn", "2a", 0, 0, 0], ["Ga", "4d", 0, 0.5, 0.25], ["Te", "8i", 0.232, 0.232, 0.3836]], "relaxed_in": "r²SCAN+rVV10", "starting_structure": "a calculated one from the Alexandria database"}, "values": {"refractive_index_at_long_wavelengths": 3.0, "electronic_permittivity": 9.03, "refractive_index_at_589_nm": 3.48, "refractive_index_at_589_nm_by_polarisation": {"across c": 3.47, "along c": 3.51}, "birefringence_at_long_wavelengths": 0.036, "birefringence_at_589_nm": 0.04, "abbe_number": null, "onset_of_direct_absorption_at_1_per_μm_eV": 1.48, "onset_above_band_gap_eV": 0.19, "onset_of_direct_absorption_at_10_per_μm_eV": 2.4, "direct_absorption_at_589_nm_per_μm": 5.1, "efficiency_of_an_ideal_solar_cell_0.5_μm_thick_by_direct_absorption_percent": 27.0}, "ground_state": {"method": "r²SCAN+rVV10", "program": "dft", "energy_above_hull_meV_per_atom": 7, "magnetic_order": "none"}, "notes_on_the_results": {"notes": ["Every transition is moved up by 0.40 eV, which makes the least direct gap 1.35 eV, as in HSE06. The band gap in HSE06 is 1.28 eV, and without phonons nothing is absorbed between the two.", "The transition across r²SCAN+rVV10's least direct gap, at Γ, is allowed: its Kane energy 2|p|²/m is 3.19 eV, as a mean over polarisations (4.8 across c and 0.00 along c). That is summed over the 2 transitions within about 0.03 eV of the lowest.", "Some polarisation reaches 1 per μm at 1.41 eV, and at 1.62 eV all of them do, a spread of 0.22 eV. By axis, it is first reached at 1.41 eV across c and 1.62 eV along c.", "Up to 8 eV, the mean ε₂, smoothed by 0.1 eV, has a peak of 16 at 4.5 eV.", "Light of 589 nm lies above the direct gap, so the index there is the real part of a complex one, which we haven't tested and which can change fast with the wavelength. The mean index rises by 0.1984 from 656 to 486 nm, for an Abbe number of 12.5, which doesn't count, since the crystal absorbs at or near those wavelengths.", "Sunlight (AM1.5G) offers 36.2 mA/cm² above the band gap of 1.28 eV, of which a film 500 nm thick on a mirror, with no reflection at its front, absorbs 29.8 by direct transitions. With only the radiative loss of a perfect absorber with that gap, a film's efficiency would be 27.0%.", "Spin–orbit coupling, which is left out, narrows the least direct gap by 0.30 eV, and may move the onsets by as much. The absorption at 589 nm could then be much stronger. A solar cell's efficiency could be far from this one.", "The remaining notes are on the crystal's structure and ground state.", "The crystal lies 7 meV per atom above another structure of this formula, one from the Materials Project in space group I-4."]}, "run_times": {"this_property": ["HSE06 single point with band energies (7 atoms, 75 k-points, bands at 3 k-points): 21 s on 16 vCPUs (AMD EPYC).", "r²SCAN+rVV10 single point with independent-particle optics (7 atoms, 147 k-points, 89 bands, k·p interpolation between the k-points): 28 s on 4 vCPUs (AMD EPYC).", "r²SCAN+rVV10 single point with independent-particle optics (7 atoms, 147 k-points, 1 k-point for the optics, 12 empty bands): 21 s on 4 vCPUs (AMD EPYC).", "Together these used 8.9 vCPU-minutes."]}}